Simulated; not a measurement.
{"formula": "CuZnMo2O8", "space_group": "P1", "property": "Bader charges", "method": {"name": "r²SCAN+U (U = 3 eV on Cu and 2.7 eV on Mo), with Bader's analysis of the density", "program": "our DFT code", "known_error": "In our tests on over 100 crystals, our DFT code's and VASP's mean charges of an element differed by 0.01 e in the median, and by about 0.3 e at most, in perchlorates, where our DFT code's match a calculation with all the electrons."}, "notes": ["Sites are numbered by element in the order of the structure's list, and are given only where an element's atoms differ by 0.05 e or more.", "A Bader charge is not an oxidation state: in a salt it's usually smaller, and in an alloy it also counts how the atoms share the space.", "Our own script averages the atoms' charges, and gives any maximum of the density on a bond between two like atoms of a non-metal or metalloid to those atoms.", "The remaining notes are on the crystal's structure and ground state.", "In our tests on ten oxides and oxychlorides of divalent Cu, the gap in r²SCAN with a U missed measured ones by 0.4 eV on average, and was from 1.0 too narrow to 0.4 too wide.", "r²SCAN+U can choose the wrong magnetic order, or give one to a crystal that really has none."], "caution": "The crystal's structure or ground state is in some doubt; see the notes after the results.", "values": {"mean_charges_e": {"Cu": 1.38, "Zn": 1.45, "Mo": 2.79, "O": -1.05}, "charges_of_unlike_sites_e": {"O1": -1.03, "O2": -0.97, "O3": -1.08, "O4": -1.14, "O5": -0.98, "O6": -1.08, "O7": -0.97, "O8": -1.02, "O9": -1.11, "O10": -1.04, "O11": -1.11, "O12": -1.06, "O13": -1.07, "O14": -1.1, "O15": -1.04, "O16": -1.12, "O17": -1.0, "O18": -0.95, "O19": -1.06, "O20": -0.99, "O21": -1.17, "O22": -1.09, "O23": -1.01, "O24": -1.02}, "mean_basin_volumes_Å3": {"Cu": 9.1, "Zn": 9.7, "Mo": 11.0, "O": 16.2}}, "structure": {"cell": {"a": 6.9, "b": 8.353, "c": 9.784, "alpha": 99.27, "beta": 106.43, "gamma": 101.37}, "sites": [["Cu", "1a", 0, 0, 0], ["Cu", "1a", 0.2198, 0.6161, 0.5948], ["Cu", "1a", 0.7128, 1.0039, 0.4168], ["Zn", "1a", 0.4318, 0.2014, 0.2196], ["Zn", "1a", 0.4988, 0.4172, 0.7912], ["Zn", "1a", 0.9325, 0.6164, 0.0166], ["Mo", "1a", 0.1663, 0.9208, 0.349], ["Mo", "1a", 0.4424, 0.0069, 0.8804], ["Mo", "1a", 0.4901, 0.6115, 0.1336], ["Mo", "1a", 0.7699, 0.702, 0.6702], ["Mo", "1a", 0.9556, 0.3099, 0.7441], ["Mo", "1a", 0.9752, 0.313, 0.2617], ["O", "1a", 0.021, 0.0329, 0.4302], ["O", "1a", 0.0022, 0.1662, 0.8492], ["O", "1a", 0.0157, 0.8308, 0.1617], ["O", "1a", 0.1094, 0.1759, 0.1798], ["O", "1a", 0.1357, 0.4189, 0.4388], ["O", "1a", 0.2024, 0.4241, 0.7451], ["O", "1a", 0.2165, 0.7622, 0.4358], ["O", "1a", 0.2354, 0.6171, 0.045], ["O", "1a", 0.3197, 0.0382, 0.02], ["O", "1a", 0.3087, 0.8177, 0.7493], ["O", "1a", 0.418, 0.0506, 0.3591], ["O", "1a", 0.4537, 0.1788, 0.7963], ["O", "1a", 0.4785, 0.4401, 0.2184], ["O", "1a", 0.516, 0.5726, 0.6532], ["O", "1a", 0.6233, 0.8011, 0.2647], ["O", "1a", 0.6092, 0.5787, 0.9926], ["O", "1a", 0.6976, 0.0011, 0.9685], ["O", "1a", 0.7228, 0.8616, 0.5848], ["O", "1a", 0.7305, 0.199, 0.2611], ["O", "1a", 0.7954, 0.2032, 0.5668], ["O", "1a", 0.8176, 0.4463, 0.8226], ["O", "1a", 0.9187, 0.7908, 0.8616], ["O", "1a", 0.9279, 0.4585, 0.1569], ["O", "1a", 0.9116, 0.5906, 0.5853]], "relaxed_in": "r²SCAN+U (U = 3 eV on Cu and 2.7 eV on Mo)", "starting_structure": "a calculated one from the Materials Project"}, "ground_state": {"method": "r²SCAN+U", "program": "our DFT code", "energy_above_hull_meV_per_atom": 17, "magnetic_order": "ferromagnetic", "kind_of_order_is_decided_in_this_method": false}, "notes_on_the_results": {"notes": ["The remaining notes are on the crystal's structure and ground state.", "The magnetic order is undecided, since the lowest states are too close to rank with confidence."]}, "run_times": {"this_property": ["Our DFT code, r²SCAN+U single point with Bader charges (36 atoms, 96 k-points, spin-polarised): 5.0 min on 16 vCPUs (AMD EPYC)."]}}